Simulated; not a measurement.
{"property": "capture of carriers at a defect's level", "host": "Hf₀.₅Zr₀.₅O₂ in hafnia's polar orthorhombic form, with Hf and Zr in alternate (001) planes", "formula": "HfZrO4", "space_group": "Pc", "defect": "Al on a site of Zr next to an interstitial H", "symbol": "Al_Zr–H_i", "level": "(-1/-2)", "method": "Every value is calculated by DFT, and not measured, in our plane-wave PAW DFT code. Each is under its method's name: the screened hybrid HSE06; DD-r²SCAN, which is r²SCAN with a share of 1/ε∞ = 0.205 of unscreened exact exchange; the middle-range hybrid HISS; or plain r²SCAN, whose gap is too narrow. The cell has 144 sites, on r²SCAN's lattice, with one mean-value k-point and smooth cutoffs centred on 510 eV (HSE06 and HISS) and 540 eV (DD-r²SCAN and r²SCAN). Each charge's start came from a search of many sites, shapes and spins in r²SCAN and HSE06, on an earlier build. HSE06 relaxed those starts. To find two states that a downhill path joins, one charge's structure is then given the other charge and relaxed. Each method relaxed both states at those spins, and followed each along the line through the minima, with closed shells kept unpolarised. Lower electronic states were searched for at both minima's structures, and not at the other points. The points take a looser SCF tolerance than the default, which moved a test's energy by under 0.2 meV. Where the carrier leaves its orbital on the defect, the difference of the two curves is extended as a straight line. Levels have Kumagai and Oba's correction (Phys. Rev. B 89, 195205), and count from that method's own band edges. The ions beyond the cell are added, as a second vibration that a point charge displaces, to the relaxation energies, Huang–Rhys factors, light, barriers and cross-sections. Cross-sections follow Alkauskas, Yan and Van de Walle (Phys. Rev. B 90, 075202), on each method's anharmonic curves. All take HSE06's electron–phonon coupling with the bands within 26 meV of the edge, uncorrected for the cell's charge, and a point charge's Sommerfeld factor at HSE06's harmonic mean mass. That analysis is by our own code. There is no spin–orbit coupling, dispersion term, vibrational entropy or narrowing of the gap by vibrations.", "lab_check": {"result": "This kind missed most of the marks that were set before it was compared with measurements. Only its levels passed. The figures are HSE06's, mostly for Si, Ge and GaN, and no gate oxide or silicon nitride was checked.", "levels": "Passed in HSE06 and DD-r²SCAN, and missed in the other two. 55 of 57 were found, and missed by 0.13 eV on average (10% of the gap), and by up to 0.67. DD-r²SCAN's missed by 0.13, HISS's by 0.18 and r²SCAN's by 0.28. Differences within a host missed by 0.14 eV, which is 90% of their mean size, though those over 0.2 eV had the right sign in 93% of pairs. The only three in oxides (Ga₂O₃ and ZnO) were all about 0.4 eV too shallow (34 to 71% of their depth). HSE06's gaps of GaN and AlN are 8% too narrow, and the other hybrids' 5 to 16% too wide. Oxides' gaps may be further off.", "relaxation_energies": "Missed. 20 were too large by 0.17 eV on average (53% of the measured mean), as an offset and not a factor, and the other hybrids' were larger still. In GaN about 0.07 eV of that comes from how the measured ones are defined. Changes within a host were good to 28%, and those over 0.1 eV had the right sign in 96% of pairs. Ten phonon energies were 37% too low, largely as they leave out the ions beyond the cell.", "light": "Missed. All 16 energies were too low, by 0.45 eV on average (17%; DD-r²SCAN's missed by 12% and HISS's by 11%) and by up to 1.3 in ZnO, though changes over 0.2 eV within a host all had the right sign. Ten widths in GaN were within 11% on average, but their order was unreliable.", "cross_sections": "Missed badly. 30 of 44 got a value. The 16 that release under three times their relaxation energy were off by a median factor of 10, and by up to 10⁵. The other 14 were off by a median factor of about 6,000, and by up to 10¹⁰ or more, nearly all too low, as were all 7 at attractive centres.", "barriers": "Missed. The cross-sections' own had a value for only 11, which missed by 0.02 eV on average, or as much as their size. Of the 16 classical barriers on the curves, 8 were under 0.1 eV, and the rest were 0.12 to 2.3 eV. So a high barrier or a small cross-section here doesn't show that the real capture is slow."}, "known_error": "A random sample, of 69 levels of 25 defects, was repeated in HSE06 in a cell about twice as large, at one k-point. In gaps over 2 eV the levels moved by 0.3% of the gap on average, the relaxation energies by 1.5% of their mean and the barriers by 5% of theirs. In narrower gaps those were 1.3%, 7% and 27%, the last mostly in a few cases. Cross-sections typically moved under twofold, but at worst by over 10⁵ (in Ge). By the later, fuller set of those repeats, about one in nine distances between the minima, and one in seven Huang–Rhys factors, moved by 10% or more. Searching 26 crossings in all coordinates changed their barriers by about 20% of their mean, and lowered 5 by over 0.1 eV. In a small cell, VASP's HSE06 repeated 172 sums of the two relaxation energies to 0.3% of their mean in the wider gaps, and to 0.5% in the narrower. In one more it ended in another electronic state, and was 55% higher. A barrier that rests on an extended curve is rough. Searching 61 defects again, with three times the random moves, found a lower state at 7 of their 183 stable charges (4%).", "definitions": "Q is the mass-weighted distance along the straight line from the higher charge's minimum (x = 0) to the lower's (x = 1). A charge's relaxation energy is its energy at the other's structure above its own minimum. Its phonon energy is from the cell's curvature along Q about that minimum, and its Huang–Rhys factor counts the phonons in its relaxation. A barrier on the curves is the least classical energy at which the two states meet, with the carrier at its band's edge. Tunnelling or a crossing off the line can make a real activation energy far lower, and a repulsive centre's field adds to it. Marcus's is (released − λ)²/4λ, for the mean relaxation energy λ, where the two are within twofold. A capture is inverted if it releases more than the final charge's relaxation energy. Light's energies are vertical ones, between the level and that band's edge. They're given where they lie in the gap and both charges keep the carrier on the defect, and don't show that it glows. A width is at half height, for a Gaussian. It takes one vibration along the line for all those in the cell, and so is narrower than they would give wherever soft and stiff ones both take part. A cross-section is for direct capture by many phonons alone, into one final structure, and is the coefficient over √(3kT/m), with the density-of-states mass. It leaves out capture through excited or hydrogen-like states, other vibrations, Auger capture and light, so a real one can be far larger. The carrier is taken to be in its band, though many oxides trap holes by themselves. A host's atom between the sites, with an empty site beside it, has sometimes just swung aside by about 1 Å, with its bonds whole. A small v is a vacancy.", "notes_with_values_in_HSE06_unless_they_name_another_method": ["In this host HSE06 traps a hole with no defect, about 0.35 eV from its band's edge. So a defect binds one only by as much as its level is deeper than that.", "Some of these results are doubtful; see the notes after them."], "band_gap_eV": {"HSE06": 5.62, "DD-r²SCAN": 6.33, "HISS": 6.49, "r²SCAN": 4.47}, "level_above_valence_band_eV": {"HSE06": 5.49, "DD-r²SCAN": 5.96, "HISS": 6.35, "r²SCAN": 4.65}, "distance_between_the_minima_u½Å": {"HSE06": 2.5, "DD-r²SCAN": 2.68, "HISS": 3.15, "r²SCAN": 2.21}, "longest_move_of_an_atom_Å": {"HSE06": 0.15, "DD-r²SCAN": 0.16, "HISS": 0.2, "r²SCAN": 0.13}, "part_of_each_relaxation_energy_from_ions_beyond_the_cell_eV": 0.29, "states": [{"charge": -1, "net_spin_μB": 1, "structure_in_HSE06": "One Al lies 0.44 Å from a 7-fold site of Zr, with 6 O at 1.88 to 2.03 Å and 1 H at 2.17 Å. One H lies between the sites, with 1 O at 0.98 Å. Those two atoms are 2.17 Å apart.", "relaxation_energy_eV": {"HSE06": 0.93, "DD-r²SCAN": 0.98, "HISS": 1.09, "r²SCAN": 0.78}, "phonon_energy_meV": {"HSE06": 27, "DD-r²SCAN": 26, "HISS": 25, "r²SCAN": 26}, "Huang_Rhys_factor": {"HSE06": 27.0, "DD-r²SCAN": 30.0, "HISS": 36.0, "r²SCAN": 22.0}}, {"charge": -2, "net_spin_μB": 0, "structure_in_HSE06": "One Al lies 0.45 Å from a 7-fold site of Zr, with 6 O at 1.87 to 2.04 Å and 1 H at 2.17 Å. One H lies between the sites, with 1 O at 0.98 Å. Those two atoms are 2.17 Å apart.", "relaxation_is_a_rough_one_from_an_extended_curve_in": "HSE06, DD-r²SCAN, HISS and r²SCAN", "relaxation_energy_eV": {"HSE06": 0.8, "DD-r²SCAN": 0.89, "HISS": 1.08, "r²SCAN": 0.62}, "phonon_energy_meV": {"HSE06": 30, "DD-r²SCAN": 30, "HISS": 30, "r²SCAN": 27}, "Huang_Rhys_factor": {"HSE06": 21.0, "DD-r²SCAN": 24.0, "HISS": 30.0, "r²SCAN": 16.0}}], "electron_capture": {"reaction": "Al_Zr–H_i(-1) + e⁻ → Al_Zr–H_i(-2)", "centre": "repulsive", "energy_released_eV": {"HSE06": 0.13, "DD-r²SCAN": 0.37, "HISS": 0.15, "r²SCAN": -0.18}, "barrier_on_the_curves_eV": {"DD-r²SCAN": 0.09}, "Marcus's_barrier_eV": {"HSE06": 0.16, "DD-r²SCAN": 0.09, "HISS": 0.2, "r²SCAN": 0.28}, "absorbed_light_that_frees_the_carrier_eV": {"HSE06": 1.06, "DD-r²SCAN": 1.34, "HISS": 1.23, "r²SCAN": 0.6}, "direct_multiphonon_cross_section_at_300_K_cm²": {"HSE06": 6.7e-19, "DD-r²SCAN": 1.5e-17, "HISS": 1e-19, "r²SCAN": 2.7e-21}, "its_range_among_the_hybrids_in_decades": 2.2, "in_HSE06": {"coupling_eV_per_u½Å": 0.037, "coupling_taken_at": "Al_Zr–H_i(-2)", "Sommerfeld_factor_at_300_K": 0.015, "coefficient_at_300_K_cm³_per_s": 5.9e-12, "cross_section_cm²": {"150 K": 9.7e-21, "450 K": 4.7e-18}, "its_activation_energy_near_300_K_eV": 0.14}}, "hole_capture": {"reaction": "Al_Zr–H_i(-2) + h⁺ → Al_Zr–H_i(-1)", "centre": "attractive", "energy_released_eV": {"HSE06": 5.49, "DD-r²SCAN": 5.96, "HISS": 6.35, "r²SCAN": 4.65}, "barrier_on_the_curves_eV": {"HSE06": "over 2.5", "DD-r²SCAN": "over 2.5", "HISS": "over 2.5", "r²SCAN": "over 2.5"}, "Marcus's_barrier_eV": {"HSE06": "over 2.5", "DD-r²SCAN": "over 2.5", "HISS": "over 2.5", "r²SCAN": "over 2.5"}, "emitted_light_eV": {"HSE06": 4.56, "DD-r²SCAN": 4.99, "HISS": 5.26, "r²SCAN": 3.86}, "its_width_at_0_K_eV": {"HSE06": 0.5, "DD-r²SCAN": 0.5, "HISS": 0.51, "r²SCAN": 0.48}, "doubts_on_the_cross_section": "In HSE06 the capture releases over three times its relaxation energy, where one vibration gives far too little, and other routes usually take over. An attractive centre often captures much faster through its hydrogen-like states.", "direct_multiphonon_cross_section_at_300_K_cm²": {"HSE06": "under 1e-24", "DD-r²SCAN": "under 1e-24", "HISS": "under 1e-24", "r²SCAN": "under 1e-24"}, "in_HSE06": {"coupling_eV_per_u½Å": 0.012, "coupling_taken_at": "Al_Zr–H_i(-2)", "Sommerfeld_factor_at_300_K": 18.0}}, "agreement_between_methods": {"the_level_lies": {"in the gap's upper half": "HSE06, DD-r²SCAN and HISS", "outside the gap": "r²SCAN"}, "the_lower_barrier_on_the_curves_is": {"the electron's": "HSE06, DD-r²SCAN, HISS and r²SCAN"}, "the_electron's_capture_is": {"not inverted": "HSE06, DD-r²SCAN, HISS and r²SCAN"}, "the_hole's_capture_is": {"inverted": "HSE06, DD-r²SCAN, HISS and r²SCAN"}, "range_of_λ_among_the_hybrids_as_percent_of_its_mean": 23}, "atoms_in_HSE06": {"orbital_that_takes_the_carrier": "By Löwdin's projections at x = 0.5 and one k-point, which can make like atoms differ, it has 37% on Zr1 (mostly d), 18% on Zr2 (mostly d) and 18% on Hf2 (mostly d), and 11% on the half of the atoms that is furthest from the defect.", "bonds_and_near_distances_that_change_most_Å_from_-1_to_-2": ["Zr1–O10 2.477 → 2.611", "Zr2–O14 2.058 → 2.155", "O11–Hf3 2.129 → 2.040", "Zr2–O15 2.189 → 2.273", "Hf2–O12 2.165 → 2.242", "Zr2–O13 2.171 → 2.241"], "columns": "atom | place at x = 0, in Å from the defect's middle | move to x = 1, in Å | moments at x = 0 and 1, in μB | Bader charges likewise", "nearest_atoms": ["Al1 | -0.84 0.23 0.65 | 0.00 -0.01 0.00 | 0.01 0.00 | 2.58 2.58", "H1 | 0.84 -0.23 -0.65 | -0.01 0.04 -0.04 | 0.01 0.00 | 0.59 0.59", "O1 | 0.30 -0.99 -0.34 | 0.00 0.04 -0.03 | 0.02 0.00 | -1.43 -1.43", "O2 | 1.29 1.38 -1.06 | 0.01 0.02 -0.01 | 0.00 0.00 | -1.35 -1.35", "O3 | -1.09 -0.78 2.21 | -0.01 0.01 0.00 | 0.01 0.00 | -1.49 -1.49", "O4 | -1.81 1.54 1.67 | 0.00 0.01 -0.01 | 0.00 0.00 | -1.46 -1.47", "O5 | -2.29 -0.71 -0.23 | -0.01 0.01 0.01 | 0.00 0.00 | -1.45 -1.45", "O6 | -1.42 1.51 -0.81 | 0.00 0.01 -0.01 | 0.00 0.00 | -1.47 -1.47", "O7 | 0.74 1.19 1.50 | 0.00 0.00 0.00 | 0.00 0.00 | -1.46 -1.47", "O8 | 3.00 -0.73 -0.42 | -0.03 -0.01 0.03 | 0.02 0.00 | -1.39 -1.39", "Hf1 | 2.57 0.27 -2.23 | 0.00 -0.01 0.01 | 0.01 0.00 | 2.75 2.75", "O9 | 1.57 -1.41 -2.88 | 0.00 0.00 -0.01 | 0.00 0.00 | -1.39 -1.39", "Zr1 | 2.07 -2.38 0.50 | -0.12 -0.03 0.03 | 0.49 0.00 | 2.39 2.21", "Hf2 | -0.16 -2.46 2.90 | 0.00 -0.03 -0.07 | 0.12 0.00 | 2.71 2.53", "O10 | 3.76 -3.49 -0.93 | 0.02 -0.03 -0.03 | 0.01 0.00 | -1.38 -1.37", "O11 | 0.93 -3.95 1.75 | 0.09 -0.11 0.04 | 0.05 0.00 | -1.42 -1.42", "O12 | 0.34 -1.45 4.75 | 0.01 0.01 0.00 | 0.00 0.00 | -1.36 -1.36", "Zr2 | -0.48 -4.75 0.40 | 0.02 0.11 0.03 | 0.07 0.00 | 2.71 2.50", "Hf3 | 2.48 -4.80 2.92 | 0.04 -0.01 0.02 | 0.02 0.00 | 2.77 2.75", "O13 | -1.05 -5.83 2.19 | 0.00 0.00 0.04 | 0.00 0.00 | -1.38 -1.38", "O14 | 0.38 -6.45 -0.37 | 0.03 0.01 0.00 | 0.00 0.00 | -1.38 -1.39", "O15 | -2.25 -5.78 -0.37 | 0.00 0.01 -0.01 | 0.00 0.00 | -1.37 -1.37"]}, "curves_in_HSE06": {"columns": "x | Q in u½Å | the cell's energy in eV above its own minimum, of Al_Zr–H_i(-1) | of Al_Zr–H_i(-2). Brackets mark a point that the curve leaves out, as one charge's electrons are changing their state there or before it, and a dash one that wasn't obtained.", "points": ["-2.33 | -5.83 | 2.665 | –", "-1.81 | -4.53 | 1.487 | –", "-1.10 | -2.75 | 0.556 | (0.935)", "-0.49 | -1.22 | 0.122 | (0.697)", "0.00 | 0.00 | 0.000 | (0.475)", "0.25 | 0.63 | 0.036 | 0.307", "0.50 | 1.25 | 0.151 | 0.149", "0.75 | 1.88 | 0.351 | 0.040", "1.00 | 2.50 | 0.644 | 0.000", "1.48 | 3.69 | 1.480 | 0.163", "1.90 | 4.76 | 2.559 | 0.619", "2.33 | 5.83 | 3.989 | 1.416", "2.77 | 6.92 | 5.821 | 2.615"]}, "host_crystal": {"primitive_cell_Å": ["0.0000 5.0511 0.0000", "-0.0077 0.0000 5.0781", "5.2654 0.0000 -0.0080"], "supercell_matrix": [[-2, 1, -1], [1, -2, -1], [-1, -2, 1]], "nearest_image_Å": 12.5, "means_over_directions_in_r²SCAN": {"optical_permittivity": 4.88, "static_permittivity": 23.6, "mean_longitudinal_optical_phonon_meV": 83}, "masses_of_one_band_and_valley_in_HSE06": {"electron": {"density_of_states": 1.8, "harmonic_mean": 1.8}, "hole": {"density_of_states": 2.5, "harmonic_mean": 1.7}}}, "notes_on_the_results": {"notes_with_values_in_HSE06_unless_they_name_another_method": ["Al_Zr–H_i(-1) is never the lowest charge (a negative U), by at least 0.96 eV: 0 and -2 are equal at 4.42 eV from the valence band's edge.", "This Al_Zr–H_i(-2) lies 2.02 eV above the lowest that was found at that charge, and so is metastable. The level between the two charges' lowest states is at 3.47 eV from the valence band's edge.", "In r²SCAN the level lies outside the gap, so one of the two charges would give up its carrier to a band.", "With no defect, this host traps electrons in HSE06, and this level is little deeper than that, if at all. "]}, "run_times": ["HSE06 relaxation and search for lower electronic states in our DFT code, 4 runs (145 atoms): 28 to 52 s each on one H100.", "HSE06 in our DFT code: both charges' relaxations, the points of both curves, and the searches for lower electronic states (145 atoms): 247 s on one H100.", "HSE06 relaxation of the perfect supercell, and band edges in the primitive cell, in our DFT code (144 atoms): 24 s on one H200.", "HSE06 electron–phonon couplings with the band edges in our DFT code (145 atoms): 68 s on one H100.", "DD-r²SCAN in our DFT code: both charges' relaxations, the points of both curves, and the searches for lower electronic states (145 atoms): 329 s on one H100.", "DD-r²SCAN relaxation of the perfect supercell, and band edges in the primitive cell, in our DFT code (144 atoms): 24 s on one H200.", "HISS in our DFT code: both charges' relaxations, the points of both curves, and the searches for lower electronic states (145 atoms): 399 s on one H100.", "HISS relaxation of the perfect supercell, and band edges in the primitive cell, in our DFT code (144 atoms): 34 s on one H200.", "r²SCAN in our DFT code: both charges' relaxations, the points of both curves, and the searches for lower electronic states (145 atoms): 1,347 s on 32 vCPUs (AMD EPYC 9755).", "r²SCAN relaxation of the perfect supercell, and band edges in the primitive cell, in our DFT code (144 atoms): 17 s on 32 vCPUs (AMD EPYC)."]}